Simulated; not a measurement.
{"series": "Wet etching by H₂O₂, as an oxidant, with 3 further water molecules: M(OH)₃–M′H₃", "what_changes": "the elements M and M′", "about": "These values are gathered from the members' own records, and the series may have further members that aren't given here. A pair of members is compared in the methods that have both. The methods disagree on it if two put it in opposite orders, each by more than any stated margin, and it's otherwise too close to tell if one is within that margin. Signs are counted likewise. A percentage is null where the mean size is within the margin. Agreement between methods doesn't show that they're right.", "quantities": [{"quantity": "the free-energy barrier at 25 °C, in kJ/mol, as the largest rise from the separate reactants, their complex or an intermediate", "methods_and_checks": ["Each cluster is a free molecule, whose name gives the bond that breaks after a dash, or as atoms 1 and 2 of its SMILES, and one step's rate isn't a film's etch rate. The functionals' values are def2-TZVPD single points by PySCF 2.15.1, in SMD water unless another continuum is named, on B3LYP-D4's structures, which a learned potential proposed, and with B3LYP-D4's vibrations. Any CCSD(T) is Psi4 1.11's DLPNO, with MP2's correction to the basis limit and ωB97M-V's solvation. The separate reactants are the cluster alone, and the etchant with its waters, each at 1 mol/L but for water, which is pure. Every method's barrier is along the path whose top is the lowest found by ωB97M-V, though it may start from a minimum beside that path, and every method's highest free energy is on that same path, which needn't be the lowest by the other methods. These calculations missed their check against measurements. ωB97M-V's barriers are 13 kJ/mol (17%) off on average for molecules in water, and order 49 of 53 clearly different pairs rightly, but its differences are about as far off as the measured ones are large. Against films' etch rates it's 27 kJ/mol (30%) off for Si, Ge and their compounds, and 44 (54%) too low for metals' oxides. It orders only 24 of 35 clear pairs of films rightly, and wrongly makes nitride faster than silica in dilute HF, and Ge slower than Si in H₂O₂.", "In our oxidations by peroxides, ωB97M-V is on average 14 kJ/mol (about 12% of the barrier) above CCSD(T) at 100 highest saddles whose O–O is over 1.7 Å, by up to 49, but on average level with it at 292 shorter ones. So a barrier with a long O–O is probably too high, and its choice between two mechanisms with unlike O–O lengths is unreliable.", "The products' complex is the lowest oxidised form that was found, which may lie further steps beyond the last saddle."], "members": [{"member": "Si(OH)₃–SiH₃", "note": "Oxidation in several steps.", "ωB97M-V": 104.3, "PBE0-D3(BJ)": 88.9, "r²SCAN-D4": 57.4, "LC-ωPBE-D3(BJ)": 125.7, "CCSD(T)": 100.8, "ωB97M-V in C-PCM": 99.8}, {"member": "Si(OH)₃–GeH₃", "note": "Oxidation in several steps.", "ωB97M-V": 95.9, "PBE0-D3(BJ)": 78.5, "r²SCAN-D4": 56.0, "LC-ωPBE-D3(BJ)": 113.7, "ωB97M-V in C-PCM": 94.6}, {"member": "Ge(OH)₃–SiH₃", "note": "Oxidation in several steps.", "ωB97M-V": 97.3, "PBE0-D3(BJ)": 77.7, "r²SCAN-D4": 59.6, "LC-ωPBE-D3(BJ)": 118.6, "ωB97M-V in C-PCM": 103.7}, {"member": "Ge(OH)₃–GeH₃", "note": "Oxidation in several steps.", "ωB97M-V": 125.1, "PBE0-D3(BJ)": 110.0, "r²SCAN-D4": 74.8, "LC-ωPBE-D3(BJ)": 147.6, "ωB97M-V in C-PCM": 111.4}, {"member": "Si(OH)₃–SnH₃", "note": "Oxidation in several steps. Its record lists a doubt.", "ωB97M-V": 70.3, "PBE0-D3(BJ)": 62.9, "r²SCAN-D4": 54.3, "LC-ωPBE-D3(BJ)": 103.1, "ωB97M-V in C-PCM": 78.7}, {"member": "Ge(OH)₃–SnH₃", "note": "Oxidation in several steps.", "ωB97M-V": 129.2, "PBE0-D3(BJ)": 105.7, "r²SCAN-D4": 68.1, "LC-ωPBE-D3(BJ)": 153.0, "ωB97M-V in C-PCM": 115.0}], "agreement": {"margin": 4.0, "all methods": {"on_each_member's_sign": {"agree": 6, "disagree": 0}, "on_each_pair's_order": {"agree": 9, "disagree": 1, "too_close_to_tell": 5}}, "PBE0-D3(BJ) against ωB97M-V": {"on_each_member's_sign": {"agree": 6, "disagree": 0}, "on_each_pair's_order": {"agree": 13, "disagree": 1, "too_close_to_tell": 1}, "mean_difference": -16.4, "mean_absolute_difference_as_percent_of_the_mean_size": 15.8, "mean_absolute_difference_in_changes_between_members_as_percent_of_their_mean_size": 24.7}, "r²SCAN-D4 against ωB97M-V": {"on_each_member's_sign": {"agree": 6, "disagree": 0}, "on_each_pair's_order": {"agree": 9, "disagree": 1, "too_close_to_tell": 5}, "mean_difference": -42.0, "mean_absolute_difference_as_percent_of_the_mean_size": 40.5, "mean_absolute_difference_in_changes_between_members_as_percent_of_their_mean_size": 69.5}, "LC-ωPBE-D3(BJ) against ωB97M-V": {"on_each_member's_sign": {"agree": 6, "disagree": 0}, "on_each_pair's_order": {"agree": 14, "disagree": 0, "too_close_to_tell": 1}, "mean_difference": 23.3, "mean_absolute_difference_as_percent_of_the_mean_size": 22.4, "mean_absolute_difference_in_changes_between_members_as_percent_of_their_mean_size": 21.5}, "ωB97M-V in C-PCM against ωB97M-V": {"on_each_member's_sign": {"agree": 6, "disagree": 0}, "on_each_pair's_order": {"agree": 12, "disagree": 0, "too_close_to_tell": 3}, "mean_difference": -3.15, "mean_absolute_difference_as_percent_of_the_mean_size": 7.8, "mean_absolute_difference_in_changes_between_members_as_percent_of_their_mean_size": 45.4}}}, {"quantity": "the path's highest free energy above the separate reactants at 25 °C, in kJ/mol", "methods_and_checks": ["Each cluster is a free molecule, whose name gives the bond that breaks after a dash, or as atoms 1 and 2 of its SMILES, and one step's rate isn't a film's etch rate. The functionals' values are def2-TZVPD single points by PySCF 2.15.1, in SMD water unless another continuum is named, on B3LYP-D4's structures, which a learned potential proposed, and with B3LYP-D4's vibrations. Any CCSD(T) is Psi4 1.11's DLPNO, with MP2's correction to the basis limit and ωB97M-V's solvation. The separate reactants are the cluster alone, and the etchant with its waters, each at 1 mol/L but for water, which is pure. Every method's barrier is along the path whose top is the lowest found by ωB97M-V, though it may start from a minimum beside that path, and every method's highest free energy is on that same path, which needn't be the lowest by the other methods. These calculations missed their check against measurements. ωB97M-V's barriers are 13 kJ/mol (17%) off on average for molecules in water, and order 49 of 53 clearly different pairs rightly, but its differences are about as far off as the measured ones are large. Against films' etch rates it's 27 kJ/mol (30%) off for Si, Ge and their compounds, and 44 (54%) too low for metals' oxides. It orders only 24 of 35 clear pairs of films rightly, and wrongly makes nitride faster than silica in dilute HF, and Ge slower than Si in H₂O₂.", "In our oxidations by peroxides, ωB97M-V is on average 14 kJ/mol (about 12% of the barrier) above CCSD(T) at 100 highest saddles whose O–O is over 1.7 Å, by up to 49, but on average level with it at 292 shorter ones. So a barrier with a long O–O is probably too high, and its choice between two mechanisms with unlike O–O lengths is unreliable.", "The products' complex is the lowest oxidised form that was found, which may lie further steps beyond the last saddle."], "members": [{"member": "Si(OH)₃–SiH₃", "ωB97M-V": 104.3, "PBE0-D3(BJ)": 88.9, "r²SCAN-D4": 57.4, "LC-ωPBE-D3(BJ)": 125.7, "CCSD(T)": 100.8, "ωB97M-V in C-PCM": 99.8}, {"member": "Si(OH)₃–GeH₃", "ωB97M-V": 95.9, "PBE0-D3(BJ)": 78.5, "r²SCAN-D4": 56.0, "LC-ωPBE-D3(BJ)": 113.7, "ωB97M-V in C-PCM": 94.6}, {"member": "Ge(OH)₃–SiH₃", "ωB97M-V": 78.0, "PBE0-D3(BJ)": 73.6, "r²SCAN-D4": 59.6, "LC-ωPBE-D3(BJ)": 118.6, "ωB97M-V in C-PCM": 76.7}, {"member": "Ge(OH)₃–GeH₃", "ωB97M-V": 125.1, "PBE0-D3(BJ)": 110.0, "r²SCAN-D4": 74.8, "LC-ωPBE-D3(BJ)": 147.6, "ωB97M-V in C-PCM": 111.4}, {"member": "Si(OH)₃–SnH₃", "ωB97M-V": 70.3, "PBE0-D3(BJ)": 62.9, "r²SCAN-D4": 54.3, "LC-ωPBE-D3(BJ)": 103.1, "ωB97M-V in C-PCM": 78.7}, {"member": "Ge(OH)₃–SnH₃", "ωB97M-V": 129.2, "PBE0-D3(BJ)": 105.7, "r²SCAN-D4": 68.1, "LC-ωPBE-D3(BJ)": 153.0, "ωB97M-V in C-PCM": 115.0}], "agreement": {"margin": 4.0, "all methods": {"on_each_member's_sign": {"agree": 6, "disagree": 0}, "on_each_pair's_order": {"agree": 8, "disagree": 2, "too_close_to_tell": 5}}, "PBE0-D3(BJ) against ωB97M-V": {"on_each_member's_sign": {"agree": 6, "disagree": 0}, "on_each_pair's_order": {"agree": 14, "disagree": 1}, "mean_difference": -13.9, "mean_absolute_difference_as_percent_of_the_mean_size": 13.8, "mean_absolute_difference_in_changes_between_members_as_percent_of_their_mean_size": 28.3}, "r²SCAN-D4 against ωB97M-V": {"on_each_member's_sign": {"agree": 6, "disagree": 0}, "on_each_pair's_order": {"agree": 9, "disagree": 1, "too_close_to_tell": 5}, "mean_difference": -38.8, "mean_absolute_difference_as_percent_of_the_mean_size": 38.6, "mean_absolute_difference_in_changes_between_members_as_percent_of_their_mean_size": 73.9}, "LC-ωPBE-D3(BJ) against ωB97M-V": {"on_each_member's_sign": {"agree": 6, "disagree": 0}, "on_each_pair's_order": {"agree": 14, "disagree": 1}, "mean_difference": 26.5, "mean_absolute_difference_as_percent_of_the_mean_size": 26.4, "mean_absolute_difference_in_changes_between_members_as_percent_of_their_mean_size": 33.7}, "ωB97M-V in C-PCM against ωB97M-V": {"on_each_member's_sign": {"agree": 6, "disagree": 0}, "on_each_pair's_order": {"agree": 13, "disagree": 0, "too_close_to_tell": 2}, "mean_difference": -4.43, "mean_absolute_difference_as_percent_of_the_mean_size": 7.2, "mean_absolute_difference_in_changes_between_members_as_percent_of_their_mean_size": 34.5}}}, {"quantity": "the free energy of the whole reaction with the neutral reagent, between separate molecules with no explicit water at 25 °C, in kJ/mol", "methods_and_checks": ["Each cluster is a free molecule, whose name gives the bond that breaks after a dash, or as atoms 1 and 2 of its SMILES, and one step's rate isn't a film's etch rate. The functionals' values are def2-TZVPD single points by PySCF 2.15.1, in SMD water unless another continuum is named, on B3LYP-D4's structures, which a learned potential proposed, and with B3LYP-D4's vibrations. Any CCSD(T) is Psi4 1.11's DLPNO, with MP2's correction to the basis limit and ωB97M-V's solvation. The separate reactants are the cluster alone, and the etchant with its waters, each at 1 mol/L but for water, which is pure.", "Against eight measured equilibria, ωB97M-V's net reactions are 28 kJ/mol (109%) too favourable for the four in which HF replaces a borate's OH, and 6 (47%) off on average for the rest."], "members": [{"member": "Si(OH)₃–SiH₃", "ωB97M-V": -546.9, "PBE0-D3(BJ)": -521.1, "r²SCAN-D4": -536.5, "LC-ωPBE-D3(BJ)": -535.5, "CCSD(T)": -557.8, "ωB97M-V in C-PCM": -549.1}, {"member": "Si(OH)₃–GeH₃", "ωB97M-V": -469.8, "PBE0-D3(BJ)": -448.8, "r²SCAN-D4": -460.3, "LC-ωPBE-D3(BJ)": -463.4, "CCSD(T)": -477.1, "ωB97M-V in C-PCM": -467.1}, {"member": "Ge(OH)₃–SiH₃", "ωB97M-V": -444.8, "PBE0-D3(BJ)": -425.0, "r²SCAN-D4": -436.9, "LC-ωPBE-D3(BJ)": -441.3, "CCSD(T)": -454.4, "ωB97M-V in C-PCM": -447.8}, {"member": "Ge(OH)₃–GeH₃", "ωB97M-V": -364.1, "PBE0-D3(BJ)": -348.6, "r²SCAN-D4": -358.7, "LC-ωPBE-D3(BJ)": -365.0, "CCSD(T)": -372.7, "ωB97M-V in C-PCM": -367.6}, {"member": "Si(OH)₃–SnH₃", "ωB97M-V": -469.2, "PBE0-D3(BJ)": -447.5, "r²SCAN-D4": -462.3, "LC-ωPBE-D3(BJ)": -464.8, "CCSD(T)": -482.7, "ωB97M-V in C-PCM": -462.3}, {"member": "Ge(OH)₃–SnH₃", "ωB97M-V": -353.6, "PBE0-D3(BJ)": -337.8, "r²SCAN-D4": -350.5, "LC-ωPBE-D3(BJ)": -356.7, "CCSD(T)": -367.2, "ωB97M-V in C-PCM": -356.6}], "agreement": {"margin": 4.0, "all methods": {"on_each_member's_sign": {"agree": 6, "disagree": 0}, "on_each_pair's_order": {"agree": 14, "disagree": 1}}, "PBE0-D3(BJ) against ωB97M-V": {"on_each_member's_sign": {"agree": 6, "disagree": 0}, "on_each_pair's_order": {"agree": 14, "disagree": 0, "too_close_to_tell": 1}, "mean_difference": 19.9, "mean_absolute_difference_as_percent_of_the_mean_size": 4.5, "mean_absolute_difference_in_changes_between_members_as_percent_of_their_mean_size": 5.4}, "r²SCAN-D4 against ωB97M-V": {"on_each_member's_sign": {"agree": 6, "disagree": 0}, "on_each_pair's_order": {"agree": 14, "disagree": 0, "too_close_to_tell": 1}, "mean_difference": 7.2, "mean_absolute_difference_as_percent_of_the_mean_size": 1.6, "mean_absolute_difference_in_changes_between_members_as_percent_of_their_mean_size": 3.8}, "LC-ωPBE-D3(BJ) against ωB97M-V": {"on_each_member's_sign": {"agree": 6, "disagree": 0}, "on_each_pair's_order": {"agree": 14, "disagree": 0, "too_close_to_tell": 1}, "mean_difference": 3.62, "mean_absolute_difference_as_percent_of_the_mean_size": 1.1, "mean_absolute_difference_in_changes_between_members_as_percent_of_their_mean_size": 7.3}, "CCSD(T) against ωB97M-V": {"on_each_member's_sign": {"agree": 6, "disagree": 0}, "on_each_pair's_order": {"agree": 14, "disagree": 0, "too_close_to_tell": 1}, "mean_difference": -10.6, "mean_absolute_difference_as_percent_of_the_mean_size": 2.4, "mean_absolute_difference_in_changes_between_members_as_percent_of_their_mean_size": 3.6}, "ωB97M-V in C-PCM against ωB97M-V": {"on_each_member's_sign": {"agree": 6, "disagree": 0}, "on_each_pair's_order": {"agree": 14, "disagree": 0, "too_close_to_tell": 1}, "mean_difference": -0.35, "mean_absolute_difference_as_percent_of_the_mean_size": 0.8, "mean_absolute_difference_in_changes_between_members_as_percent_of_their_mean_size": 5.3}}}]}